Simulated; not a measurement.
{"formula": "CsSc(SO4)2", "space_group": "P-3m1", "property": "effective masses", "method": {"name": "r²SCAN without spin–orbit coupling or phonons, as the bare bands' conductivity masses, averaged over each edge's carriers at 300 K", "program": "The DFT code and BoltzTraP2 26.3.1", "known_error": "We have no test on bands as narrow as its holes', whose masses depend strongly on the functional, and whose real carriers often hop as small polarons, while in our tests the electrons' masses of 12 semiconductors were 8% off HSE06's."}, "notes": ["A carrier's mass is the harmonic mean over directions.", "The distance to the next band is the least at one k-point, among the states within 0.1 eV of the edge.", "The remaining notes are on the crystal's structure and ground state.", "The gap in r²SCAN is typically 20 to 30% too narrow, by our tests."], "structure": {"cell": {"a": 5.288, "c": 8.489}, "sites": [["Cs", "1a", 0, 0, 0], ["Sc", "1b", 0, 0, 0.5], ["S", "2d", "1/3", "2/3", 0.2934], ["O", "2d", "1/3", "2/3", 0.1228], ["O", "6i", 0.1816, 0.8184, 0.3542]], "relaxed_in": "r²SCAN", "starting_structure": "a calculated one from the Materials Project"}, "values": {"electron_mass_mₑ": 1.6, "electron_masses_by_direction_mₑ": {"in the ab plane": 1.1, "along c": 20}, "electron_density_of_states_mass_mₑ": 2.1, "effective_density_of_conduction_states_at_300_K_per_cm3": 7.4e+19, "conduction_bottom_at": "Γ", "distance_to_the_next_conduction_band_eV": 0.27, "hole_mass_mₑ": 5.5, "hole_masses_by_direction_mₑ": {"in the ab plane": 4.4, "along c": 11}, "hole_density_of_states_mass_mₑ": 20, "effective_density_of_valence_states_at_300_K_per_cm3": 2.2e+21, "valence_top_at": "A", "distance_to_the_next_valence_band_eV": 0.0}, "ground_state": {"method": "r²SCAN", "program": "dft", "energy_above_hull_meV_per_atom": 8, "magnetic_order": "none"}, "notes_on_the_results": {"notes": ["The valence band comes within 0.02 eV of its top at Γ too.", "Three bands meet at the valence top, to within 5 meV.", "The remaining notes are on the crystal's structure and ground state.", "The crystal's relaxation began in space group P321 with 12 atoms in the primitive cell, and ended within 0.03 Å of the higher symmetry of space group P-3m1.", "The crystal lies 8 meV per atom above another structure of this formula, one from OQMD in space group P-3."]}, "run_times": {"this_property": ["r²SCAN single point with band energies, 2 runs (12 atoms, 75 k-points): 6 s (bands at 1 k-point) and 7 s (bands at 38 k-points) on 4 vCPUs (AMD EPYC).", "r²SCAN single point with band energies, 4 runs (12 atoms, 75 k-points): from 9 s (bands at 219 k-points) to 14 s (bands at 320 k-points) on 16 vCPUs (AMD EPYC), summing to 44 s.", "BoltzTraP2, band interpolation and Boltzmann transport (12 atoms, 9 bands, 450 irreducible k-points): 6 s on 4 vCPUs (Intel Xeon).", "Together these used 13 vCPU-minutes."]}}